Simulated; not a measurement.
{"formula": "CdSe", "space_group": "P4_2/mnm", "property": "dielectric response", "method": {"name": "r²SCAN perturbation theory for the field, and r²SCAN+rVV10 finite displacements for the vibrations, at 0 K", "program": "dft", "known_error": "In our tests against measurements, in r²SCAN, electronic permittivities of main-group and closed-shell compounds were typically 4% too high (65 crystals), and static ones under 20 were 4% off (85, mostly measured at room temperature)."}, "notes": ["In our tests on crystals that have gaps under 1.5 eV and no Pb or Bi, the electronic permittivity was up to 40% off.", "The indices and the reflectance, at normal incidence, hold well below the gap and above the vibrations, and the polarisability is by Clausius and Mossotti's relation. A single permittivity is a mean over directions, and the single index and the reflectance follow from the mean electronic permittivity. The principal indices are listed lowest first, and the birefringence is their spread.", "Tensors have x along a and y in the plane of a and b, and a Born tensor is that of the atom at its site's listed position, with a row for each direction of the field.", "The listed frequencies are harmonic, at Γ and transverse, with each degenerate set given once, and a negative one is imaginary. Stability away from Γ wasn't calculated.", "The remaining notes are on the crystal's structure and ground state.", "The gap in r²SCAN+rVV10 is typically 20 to 30% too narrow, by our tests."], "caution": "Some of these results are doubtful; see the notes after them.", "structure": {"cell": {"a": 7.388, "c": 4.371}, "sites": [["Cd", "4f", 0.1769, 0.1769, 0], ["Se", "4g", 0.1857, 0.8143, 0]], "relaxed_in": "r²SCAN+rVV10", "starting_structure": "a calculated one from the Alexandria database"}, "values": {"static_permittivity": 9.15, "electronic_permittivity": 6.06, "ionic_permittivity": 3.09, "refractive_index": 2.46, "principal_refractive_indices": [2.446, 2.446, 2.492], "birefringence": 0.046, "reflectance_below_the_gap": 0.178, "electronic_polarisability_Å3_per_formula_unit": 8.94, "static_permittivity_tensor": [[9.36, 0, 0], [0, 9.36, 0], [0, 0, 8.72]], "electronic_permittivity_tensor": [[5.98, 0, 0], [0, 5.98, 0], [0, 0, 6.21]], "born_charges_e": [{"site": "Cd", "mean": 2.17, "tensor": [[2.15, 0.35, 0], [0.35, 2.15, 0], [0, 0, 2.21]]}, {"site": "Se", "mean": -2.17, "tensor": [[-2.15, 0.41, 0], [0.41, -2.15, 0], [0, 0, -2.21]]}], "infrared_active_frequencies_cm-1": [98, 159, 177, 186], "permittivity_that_each_adds": [0.29, 1.21, 0.75, 0.84], "other_optical_frequencies_cm-1": [-8, 30, 43, 44, 66, 128, 146, 159, 188, 194, 196, 197], "highest_polar_longitudinal_frequency_cm-1": 221}, "measured": ["Measured on CdSe (phase not stated): electronic permittivity 6.2 (optical frequency).", "Measured on CdSe (wurtzite, P63mc): electronic permittivity 6.1 (directional average).", "Measured on CdSe (wurtzite, P63mc): electronic permittivity 5.8.", "Measured on CdSe (hexagonal, 6mm, P63mc): refractive index 2.54 (at 1150 nm, uniaxial).", "Measured on CdSe (P63mc): refractive index 2.542 (at 1014 nm).", "Measured on CdSe (phase not stated): refractive index 2.45 (wavelength 1-8 um).", "Measured on CdSe (P63mc): size of the birefringence 0.019 (single crystal, positive uniaxial).", "Measured on CdSe (P63mc): size of the birefringence 0.0195 (single crystal, at 2600 nm).", "Measured on CdSe (P63mc): static permittivity 9.7 (low frequency).", "Measured on CdSe (hexagonal, P63mc): static permittivity 10.2.", "Measured on CdSe (wurtzite, P63mc): static permittivity 10.6 (300 K).", "Measured on CdSe (wurtzite, P63mc): zone-centre LO phonon 213.9 cm⁻¹ (E1, Raman).", "Measured on CdSe (hexagonal, P63mc): zone-centre LO phonon 218 cm⁻¹ (infrared lattice spectra).", "Measured on CdSe (P63mc): zone-centre LO phonon 207.25 cm⁻¹ (single crystal, A1 or E1 not distinguished, Raman scattering)."], "ground_state": {"method": "r²SCAN+rVV10", "program": "dft", "energy_above_hull_meV_per_atom": 48, "magnetic_order": "none"}, "notes_on_the_results": {"notes": ["The least direct gap is only 1.18 eV in r²SCAN+rVV10, whose gaps are usually too narrow, so the electronic permittivity and the figures that grow with it may be too large. In our tests r²SCAN's ε∞ was 7% above measurement in GaAs, but 29% in Cu₂O, whose band edge has d states.", "Of the 3.09 that the ions add to the mean permittivity, 1.21 comes from the vibration at 159 cm⁻¹ (kinetic energy 55% Cd and 45% Se), 0.84 from that at 186 cm⁻¹ (59% Se and 41% Cd) and 0.75 from that at 177 cm⁻¹ (82% Se and 18% Cd).", "The lowest optical vibration's kinetic energy is 60% Cd and 40% Se, and the highest one's 71% Se and 29% Cd.", "The lowest frequency is too near zero to tell whether the crystal would distort, since for such a vibration a real one under 20 cm⁻¹ can't be told from an imaginary one.", "The structure's symmetry forbids piezoelectricity.", "The remaining notes are on the crystal's structure and ground state.", "The crystal lies 48 meV per atom above another structure of this formula, a measured one (COD 9016056) in space group P6_3mc."]}, "run_times": {"this_property": ["r²SCAN+rVV10 finite-difference Γ-point phonons with their ground state (8 atoms, 90 k-points): 74 s on 16 vCPUs (Intel Xeon).", "r²SCAN DFPT permittivity and Born charges with their ground state (8 atoms, 90 k-points, 324-point k-mesh for the density and further k-points of its own for the field's response): 60 s on 16 vCPUs (AMD EPYC).", "Together these used 36 vCPU-minutes."]}}